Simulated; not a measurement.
{"material": "amorphous Si₅₈N₃₀H₁₂ at 2.165 g/cm³", "family": "covalent amorphous films", "design": {"base": "Si", "second": "H", "second_percent": 12, "third": "N", "third_percent": 30, "fourth": null, "fourth_percent": 0, "packing": 84}, "nominal_atomic_percent": {"H": 12.0, "N": 30.0, "Si": 58.0}, "method": "One cell of this glass, which learned potentials quenched from the melt and DFT then relaxed. One cell's values scatter about the glass's. Springs hindered gas molecules from forming while it was hot, and where there is Si they also hinder any O from bonding to C or H. The density is an input. So fast a quench leaves far more dangling bonds than a real film has, and the composition may really crystallise or unmix. VASP then calculated the cells in r²SCAN+rVV10 at one k-point, without spin. A cell counts as relaxed if no force is over 0.15 eV/Å. A learned potential proposes how the ions follow a strain or a field, and directions in which it slides are pinned. That can leave one cell's modulus a fifth too high. The moduli are Voigt's averages, an upper bound. Neighbours are counted within 0.4 Å of the sum of their covalent radii but not across four-membered rings, and their means are over the atoms other than hydrogen. The mean bond length averages each kind of bond's median, and leaves out bonds to hydrogen. The formation energy is from the elements' crystals and molecules, whose runs had their own cutoff and k-meshes, with no correction. The electrons' responses are plain r²SCAN's. The spectrum is of independent electrons on a finer mesh, with the empty bands raised by HSE06's shift. The index is at 633 nm, from ε∞ in a finite field, with that spectrum's dispersion. A defect's absorption can pull a cell's index below √ε∞.", "check_against_measurements": {"summary": "Against measurements on deposited films, at their measured densities, this method's mean error, and its root-mean-square error in a change, were: Young's modulus 15% high and 31% (9 cases, and 4 with no value); index 31% high and 76% (10 cases, and 7 with no value); dielectric constant κ 4% low and 23% (13 cases, and 1 with no value). Over amorphous materials of all sorts, they were 1% high and 2% for 50 bond lengths, and 1% high and 13% for 53 coordination numbers. The index did no better than predicting no change. No formation energy or thermal conductivity was compared.", "properties": {"Young's modulus": {"bar": "missed, with an error in a change of 31%, against a bar of 22% and 143% for predicting no change", "least_change_taken_as_resolved": "37%"}, "dielectric constant κ": {"bar": "missed, with an error in a change of 23%, against a bar of 15% and 40% for predicting no change", "least_change_taken_as_resolved": "27%"}, "mean bond length": {"bar": "missed, with an error in a change of 2.7% among films, against a bar of 2% and 22% for predicting no change", "least_change_taken_as_resolved": "4%"}, "mean coordination number": {"bar": "missed, with an error in a change of 13% (15% among films), against a bar of 10% and 69% for predicting no change", "least_change_taken_as_resolved": "17%"}}, "failed": {"refractive index": "an error in a change of 76%, against a bar of 3.5% and 18% for predicting no change"}}, "atoms_in_the_cell": {"H": 13, "N": 33, "Si": 64}, "density_g_per_cm3": 2.165, "youngs_modulus_gpa": 111.639, "mean_coordination": 3.577, "mean_bond_length_angstrom": 2.041, "formation_energy_ev_per_atom": -0.375, "pressure_gpa": -5.402, "bulk_modulus_gpa": 66.087, "shear_modulus_gpa": 45.812, "failures": [], "structure_from_the_learned_potential": {"cubic_cell_side_angstrom": 12.035, "positions_angstrom": {"H": [[11.545, 9.864, 9.208], [11.651, 0.132, 11.855], [0.17, 7.606, 6.984], [9.916, 4.215, 5.485], [4.713, 10.845, 0.587], [5.056, 1.559, 2.42], [2.261, 4.627, 2.886], [4.352, 4.193, 8.893], [5.567, 3.725, 3.584], [2.971, 5.87, 9.873], [4.448, 2.083, 5.169], [5.372, 4.315, 11.164], [7.901, 4.373, 9.302]], "N": [[1.925, 2.038, 6.095], [0.11, 5.426, 11.304], [0.182, 4.048, 1.262], [1.215, 2.709, 10.983], [11.44, 3.452, 8.972], [1.716, 7.121, 3.344], [11.176, 7.905, 4.385], [11.721, 0.476, 5.989], [0.507, 8.202, 10.917], [0.418, 10.081, 1.166], [3.383, 1.042, 10.386], [0.222, 4.51, 6.455], [2.979, 4.243, 5.581], [1.715, 8.786, 5.51], [1.511, 10.91, 10.568], [11.404, 5.237, 3.562], [11.883, 2.882, 4.168], [10.327, 3.006, 11.359], [0.519, 0.22, 3.232], [10.118, 2.543, 2.14], [2.007, 3.872, 8.348], [4.719, 4.019, 3.098], [10.171, 7.02, 9.815], [1.151, 1.15, 8.618], [0.553, 6.143, 8.809], [1.825, 9.232, 8.242], [2.675, 6.507, 7.243], [2.723, 2.06, 3.244], [10.064, 8.893, 12.001], [11.766, 7.174, 1.504], [8.903, 4.466, 9.204], [3.755, 2.766, 0.577], [1.964, 0.58, 0.849]], "Si": [[2.107, 0.534, 2.625], [1.741, 3.686, 6.648], [11.848, 6.727, 10.228], [8.373, 6.972, 6.751], [3.075, 2.599, 4.9], [11.61, 1.182, 4.398], [8.354, 1.325, 8.778], [9.558, 5.935, 8.504], [9.554, 11.035, 2.68], [5.363, 2.963, 11.808], [9.293, 2.386, 0.595], [7.096, 6.993, 11.577], [0.983, 2.743, 9.251], [4.048, 2.64, 2.28], [7.19, 3.237, 1.379], [2.173, 5.599, 8.672], [11.946, 10.646, 2.822], [5.115, 1.334, 10.036], [1.173, 0.676, 6.909], [2.706, 8.321, 4.148], [0.876, 11.43, 0.087], [11.74, 8.601, 0.443], [6.22, 6.474, 9.346], [2.276, 0.044, 9.45], [7.635, 7.345, 3.112], [7.129, 11.917, 2.16], [9.033, 11.223, 7.803], [2.497, 10.782, 7.504], [6.985, 5.649, 1.543], [7.224, 1.73, 3.566], [7.986, 9.774, 9.362], [3.882, 5.627, 6.245], [9.419, 7.948, 4.757], [11.399, 3.65, 2.666], [9.859, 3.098, 9.65], [11.566, 4.95, 8.0], [7.06, 11.91, 10.211], [11.969, 6.872, 3.251], [9.557, 1.31, 3.303], [2.477, 5.948, 2.239], [3.46, 10.583, 3.463], [5.721, 9.121, 6.057], [4.226, 10.955, 5.777], [5.425, 4.629, 7.965], [5.317, 10.433, 1.896], [4.835, 5.738, 2.647], [11.328, 4.291, 5.046], [11.931, 3.695, 11.636], [9.142, 8.071, 10.739], [4.807, 7.214, 4.654], [6.189, 2.153, 7.927], [2.563, 1.82, 11.761], [0.58, 5.747, 0.877], [8.312, 0.156, 0.144], [6.918, 8.748, 1.29], [0.118, 9.306, 4.894], [8.922, 9.976, 0.754], [7.366, 10.908, 6.089], [6.822, 8.236, 7.966], [5.979, 0.757, 5.825], [1.596, 7.946, 7.047], [0.855, 9.512, 9.727], [9.136, 10.298, 4.798], [10.902, 10.936, 6.216]]}}, "structure_relaxed_by_dft": {"cubic_cell_side_angstrom": 12.035, "positions_angstrom": {"H": [[11.531, 9.84, 9.16], [11.594, 0.127, 11.883], [0.176, 7.633, 7.021], [9.901, 4.204, 5.484], [4.91, 11.019, 0.678], [5.061, 1.486, 2.4], [2.235, 4.592, 2.91], [4.362, 4.184, 8.872], [5.602, 3.695, 3.566], [2.983, 5.869, 9.888], [4.459, 2.117, 5.166], [5.324, 4.353, 11.172], [7.888, 4.364, 9.164]], "N": [[1.928, 2.043, 6.08], [0.094, 5.439, 11.305], [0.16, 4.056, 1.247], [1.21, 2.722, 10.98], [11.434, 3.475, 8.981], [1.721, 7.091, 3.349], [11.164, 7.893, 4.396], [11.722, 0.454, 5.977], [0.505, 8.21, 10.906], [0.423, 10.076, 1.176], [3.372, 1.048, 10.392], [0.213, 4.5, 6.448], [2.987, 4.257, 5.578], [1.72, 8.757, 5.481], [1.461, 10.933, 10.558], [11.404, 5.221, 3.556], [11.865, 2.865, 4.162], [10.313, 3.011, 11.348], [0.521, 0.194, 3.24], [10.148, 2.498, 2.117], [2.004, 3.876, 8.341], [4.739, 3.971, 3.087], [10.179, 7.039, 9.794], [1.154, 1.174, 8.608], [0.561, 6.126, 8.807], [1.851, 9.251, 8.235], [2.675, 6.51, 7.235], [2.736, 2.035, 3.241], [10.081, 8.919, 11.994], [11.769, 7.166, 1.502], [8.89, 4.507, 9.239], [3.755, 2.745, 0.583], [1.939, 0.58, 0.844]], "Si": [[2.113, 0.512, 2.62], [1.747, 3.696, 6.643], [11.85, 6.733, 10.213], [8.253, 6.756, 6.707], [3.083, 2.613, 4.89], [11.606, 1.161, 4.388], [8.347, 1.354, 8.746], [9.545, 5.962, 8.489], [9.589, 10.99, 2.719], [5.336, 2.988, 11.787], [9.301, 2.367, 0.583], [7.118, 7.022, 11.577], [0.981, 2.762, 9.25], [4.072, 2.59, 2.278], [7.189, 3.251, 1.356], [2.187, 5.602, 8.676], [11.981, 10.609, 2.836], [5.109, 1.347, 10.02], [1.17, 0.691, 6.903], [2.734, 8.289, 4.131], [0.838, 11.44, 0.088], [11.744, 8.595, 0.441], [6.04, 6.593, 9.388], [2.266, 0.054, 9.453], [7.552, 7.288, 3.201], [7.199, 12.01, 2.2], [9.036, 11.235, 7.797], [2.501, 10.802, 7.512], [6.97, 5.655, 1.517], [7.255, 1.81, 3.615], [7.996, 9.775, 9.351], [3.901, 5.65, 6.235], [9.404, 7.877, 4.817], [11.397, 3.633, 2.652], [9.842, 3.121, 9.645], [11.558, 4.959, 7.989], [7.082, 11.932, 10.194], [11.966, 6.862, 3.255], [9.548, 1.3, 3.304], [2.471, 5.908, 2.249], [3.476, 10.575, 3.448], [5.675, 9.14, 6.111], [4.207, 10.986, 5.784], [5.438, 4.687, 7.958], [5.416, 10.437, 1.971], [4.814, 5.696, 2.633], [11.318, 4.28, 5.038], [11.912, 3.706, 11.618], [9.155, 8.087, 10.732], [4.87, 7.212, 4.628], [6.174, 2.221, 7.907], [2.546, 1.826, 11.763], [0.592, 5.743, 0.87], [8.336, 0.137, 0.127], [6.954, 8.721, 1.323], [0.112, 9.283, 4.928], [8.934, 9.974, 0.775], [7.338, 10.906, 6.1], [6.885, 8.221, 7.963], [5.957, 0.762, 5.853], [1.617, 7.952, 7.041], [0.84, 9.518, 9.711], [9.12, 10.253, 4.837], [10.903, 10.909, 6.222]]}}, "run_times": ["melt and quenches on learned NEPs in LAMMPS, and an anneal on PET-MAD-S 1.6, 6 runs (109 to 110 atoms): 4,088 to 4,382 s each on 4 vCPUs (Intel Xeon).", "r²SCAN+rVV10 relaxation in VASP, 6 runs (109 to 110 atoms): 473 to 1,290 s each on 16 vCPUs (AMD EPYC, Intel Xeon).", "r²SCAN response to a field in VASP, 4 runs (109 to 110 atoms): 1,432 to 3,377 s each on 16 vCPUs (AMD EPYC).", "r²SCAN response to a field in VASP (again, by damped steps, as the Born charges had missed their sum rule), 4 runs (109 to 110 atoms): 2,827 to 15,875 s each on 16 vCPUs (AMD EPYC).", "r²SCAN+rVV10 force constants in VASP, 4 runs (109 to 110 atoms): 591 to 1,082 s each on 16 vCPUs (AMD EPYC, Intel Xeon).", "r²SCAN+rVV10 elastic constants in VASP, 6 runs (109 to 110 atoms): 1,079 to 1,986 s each on 16 vCPUs (AMD EPYC, Intel Xeon).", "HSE06 levels in VASP, 4 runs (109 to 110 atoms): 132 to 166 s each on 16 vCPUs (AMD EPYC).", "r²SCAN optical spectrum in VASP, 4 runs (109 to 110 atoms): 467 to 830 s each on 16 vCPUs (AMD EPYC)."]}